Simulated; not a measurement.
{"formula": "ScSbSe3", "space_group": "R3m", "property": "self-trapping of a carrier as a small polaron", "of": {"carrier": "electron"}, "method": {"name": "r²SCAN+rVV10 supercell at one k-point, searched from several distortions in PBEsol, with the carrier's self-interaction avoided by taking its energy from an orbital of the distorted, neutral cell and its forces from a run with a twentieth of it, and corrected for the cell's size", "program": "VASP 6.6.1, with our DFT code for the permittivities, and pydefect 0.10.1 for the correction", "known_error": "In 34 cases in oxides and halides, of which only three were free holes, it agreed with measurement on whether a carrier traps itself."}, "notes": ["The remaining notes are on the crystal's structure and ground state.", "Without spin–orbit coupling, a narrow gap in r²SCAN+rVV10 of a compound of Sb, Te, Hg or Tl can be too wide as well as too narrow.", "With spin–orbit coupling a gap in r²SCAN+rVV10 is usually too narrow, so it needn't be nearer the real one than the gap without."], "caution": "Some of these results are doubtful; see the notes after them.", "values": {"trapping_energy_eV": null}, "structure": {"cell": {"a": 3.935, "c": 28.501}, "sites": [["Sc", "3a", 0, 0, 0], ["Sb", "3a", 0, 0, 0.2031], ["Se", "3a", 0, 0, 0.38], ["Se", "3a", 0, 0, 0.6077], ["Se", "3a", 0, 0, 0.8157]], "relaxed_in": "r²SCAN+rVV10", "starting_structure": "a calculated one, made by putting other elements into a structure from the Materials Project or the Crystallography Open Database and relaxing it with the learned potential PET-OMat"}, "ground_state": {"method": "r²SCAN+rVV10", "program": "our DFT code", "energy_above_hull_meV_per_atom": 41, "magnetic_order": "none"}, "notes_on_the_results": {"notes": ["The supercell has 50 atoms, and its images lie 10.4 Å apart. In that cell, at one mean-value k-point, away from Γ, VASP relaxed four starting distortions with PBEsol, and then with r²SCAN+rVV10 the lowest that stayed localised. In r²SCAN+rVV10, at that k-point, the undistorted cell's lowest empty orbital is 43% on Sc, 30% on Se and 26% on Sb, counting only what lies within spheres about the atoms, which would miss much of it if it is s-like. The electron's level is the energy of the lowest empty orbital of the distorted, neutral cell.", "The numbers below aren't settled, and the electron may not be trapped at all, since it is spread over many atoms, and bound only by the correction for the cell's size.", "The electron may trap itself, but gains only 0.07 eV over a free one at the conduction-band bottom, which is within this method's error. Its level lies 0.73 eV below that edge, and the distortion costs 0.66 eV of that. But little of this electron lies on any one atom. Beside defects, such electrons came out up to 1 eV deeper than in HSE06, so it may really be free. In this small cell the electron is on the verge of spreading out, so these numbers are for the lowest-energy structure in which it stayed localised. The true polaron may be a little wider, with a slightly different energy, and its level's depth is less certain than usual.", "15% of its orbital is on one Sb, with 12% on another Sb and 36% in all on four Se, up to 5.0 Å away. The first Sb's 6 bonds to Se, of 2.74 to 3.05 Å, change by between −0.03 and +0.21 Å. The Sb moves 0.28 Å relative to those neighbours. Of the atoms that hold it, two Sb close from 3.94 to 3.41 Å. Another bond of 2.74 Å, between one Sb and one Se, lengthens by 0.16 Å.", "These energies already include pydefect's correction for the cell's small size, mostly for the ions' polarisation beyond it. It lowers the electron's energy by 0.09 eV and deepens its level by 0.18 eV, but those parts depend on the supercell, and only the totals belong to the crystal. The correction uses a high-frequency permittivity of 8.9 to 13.8 by axis, and a static permittivity of 12 to 53 by axis.", "Starting from a distortion around Sc didn't leave the electron there in PBEsol. Spin–orbit coupling is left out, which on Sb and Se could change the trapping energy by a tenth of an eV or more.", "Hopping barrier: not settled, since at a hop's midpoint the carrier spreads too far for this cell to show whether it is still bound.", "The remaining notes are on the crystal's structure and ground state.", "Another structure of this formula, one from Alexandria in space group P2_1/m, lies 14 meV per atom below the crystal."]}, "run_times": {"this_property": ["Our DFT code, r²SCAN single point, 2 runs (5 atoms): 6 s (100 k-points) and 7 s (392 k-points) on 4 vCPUs (AMD EPYC).", "Our DFT code, r²SCAN single point with band energies, 4 runs (5 atoms, 100 k-points): from 7 s (bands at 60 k-points) to 9 s (bands at 19 k-points) on 4 vCPUs (AMD EPYC), summing to 31 s.", "Our DFT code, r²SCAN DFPT Γ-point phonons, permittivity and Born charges with their ground state (5 atoms, 242 k-points, further k-points of its own for the field's response): 38 s on 16 vCPUs (AMD EPYC).", "pydefect, finite-size charge corrections, 4 runs: 2 to 4 s each on 4 vCPUs (Intel Xeon), summing to 12 s."]}}